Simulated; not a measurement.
{"formula": "Bi2InS4F", "space_group": "C2/m", "property": "electric field gradients and quadrupole couplings", "method": {"name": "r²SCAN", "program": "dft", "known_error": "In our tests on 74 crystals, 83 quadrupole couplings of various elements lay typically 10% from the measured ones, and within 25% four times in five, though small ones can be far off."}, "notes": ["The gradients are for atoms at rest. Vzz is the tensor's principal value of largest size. A coupling is the size of eQVzz/h, for the isotope's tabulated quadrupole moment Q (Stone, IAEA, INDC(NDS)-0833, 2021, and for Bi arXiv:2503.19488). A site's number counts its element's sites in the structure's order. The gradients are calculated with harder PAW data than usual, which can change the gradients at elements other than Bi by about a tenth.", "Spin–orbit coupling is left out, which can move the gradients at and beside Bi and In. In our tests it moved some heavy elements' by next to nothing, and Bi's in Bi₂Se₃ by over half.", "The remaining notes are on the crystal's structure and ground state.", "Without spin–orbit coupling, the gap in r²SCAN of a compound of Pb, Bi or Po can be far wider than the real one, as it is in PbTe and Bi₂Te₃.", "With spin–orbit coupling a gap in r²SCAN is usually too narrow, so it needn't be nearer the real one than the gap without."], "caution": "The crystal's structure or ground state is in some doubt; see the notes after the results.", "structure": {"cell": {"a": 12.732, "b": 3.824, "c": 9.488, "beta": 125.86}, "sites": [["Bi", "4i", 0.1731, 0, 0.7301], ["In", "2a", 0, 0, 0], ["S", "4i", 0.2016, 0, 0.3123], ["S", "4i", 0.3849, 0, 0.0607], ["F", "2d", 0, 0.5, 0.5]], "relaxed_in": "r²SCAN", "starting_structure": "a calculated one from the Open Quantum Materials Database"}, "values": {"sites": {"Bi": {"Vzz_1e21_V_per_m2": -27.8, "asymmetry": 0.5, "Vzz_axis": "at 52° to its shortest bond (to S)", "isotope": "209Bi", "quadrupole_coupling_size_MHz": 284, "highest_NQR_line_MHz": 46.4}, "In": {"Vzz_1e21_V_per_m2": -10.8, "asymmetry": 0.08, "isotope": "115In", "quadrupole_coupling_size_MHz": 202, "highest_NQR_line_MHz": 33.7}, "S1": {"Vzz_1e21_V_per_m2": -5.58, "asymmetry": 0.12, "isotope": "33S", "quadrupole_coupling_size_MHz": 9.36, "highest_NQR_line_MHz": 4.69}, "S2": {"Vzz_1e21_V_per_m2": 3.78, "asymmetry": 0.19, "isotope": "33S", "quadrupole_coupling_size_MHz": 6.34, "highest_NQR_line_MHz": 3.19}, "F": {"Vzz_1e21_V_per_m2": -5.46, "asymmetry": 0.32}}}, "ground_state": {"method": "r²SCAN", "program": "dft", "energy_above_hull_meV_per_atom": 65, "magnetic_order": "none"}, "notes_on_the_results": {"notes": ["By Löwdin's projections, Bi's p orbital along the axis of Vzz holds 0.74 electrons, and the two across it 0.65 each on average. These counts move charge from anions to cations, so they compare only between sites with like neighbours, and to about 0.03 electron. In our tests an imbalance of under 0.2 electron followed the gradient poorly.", "The remaining notes are on the crystal's structure and ground state.", "The crystal's relaxation moved far from the starting structure."]}, "run_times": {"this_property": ["r²SCAN single point with electric field gradients (8 atoms, 200 k-points, 800 eV cutoff): 32 s on 4 vCPUs (AMD EPYC).", "r²SCAN single point (8 atoms, 200 k-points): 12 s on 4 vCPUs (AMD EPYC).", "Together these used 2.9 vCPU-minutes."]}}